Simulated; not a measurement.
{"formula": "Mg2Ru7O18", "space_group": "P-1", "property": "band gap", "method": {"name": "HSE06, without phonons or spin–orbit coupling", "program": "dft", "known_error": "In our one test on a magnet of a 4d or 5d metal HSE06's gap was about 2 eV wider than the measured one, and in 44 magnetic insulators of 3d metals it missed by 0.7 eV on average."}, "notes": ["Whether the gap is direct is judged in the zone of the magnetic cell, which is twice as large as the crystal's primitive cell and folds its bands.", "The remaining notes are on the crystal's structure and ground state.", "Without a U, r²SCAN can turn an insulating oxide or halide with moments into a metal.", "r²SCAN can give a metal moments that are too large, or that the real one lacks, and can choose the wrong order."], "caution": "Some of these results are doubtful; see the notes after them.", "values": {"band_gap_eV": 0.96, "gap_type": "indirect", "least_direct_gap_eV": 1.01}, "structure": {"cell": {"a": 6.594, "b": 6.993, "c": 7.544, "alpha": 91.48, "beta": 97.14, "gamma": 115.72}, "sites": [["Mg", "2i", 0.417, 0.6754, 0.0201], ["Ru", "1a", 0, 0, 0], ["Ru", "2i", 0.1661, 0.3768, 0.6945], ["Ru", "2i", 0.2213, 0.8842, 0.6939], ["Ru", "2i", 0.3775, 0.2847, 0.3806], ["O", "2i", 0.0606, 0.2624, 0.9077], ["O", "2i", 0.0777, 0.1356, 0.2473], ["O", "2i", 0.0955, 0.748, 0.4637], ["O", "2i", 0.1578, 0.6252, 0.8094], ["O", "2i", 0.2682, 0.1624, 0.598], ["O", "2i", 0.3079, 0.0387, 0.932], ["O", "2i", 0.3218, 0.5174, 0.4852], ["O", "2i", 0.484, 0.0876, 0.3187], ["O", "2i", 0.4998, 0.4733, 0.1784]], "relaxed_in": "r²SCAN", "starting_structure": "a guess, made by putting other elements into another crystal's structure, and relaxing or resizing it with learned potentials"}, "ground_state": {"method": "r²SCAN", "program": "dft", "energy_above_hull_meV_per_atom": 122, "band_gap_eV": 0.0, "magnetic_order": "antiferromagnetic"}, "notes_on_the_results": {"notes": ["HSE06 can hold up moments and open a false gap in a compound of a 4d or 5d metal that is really a metal, as many ruthenates and molybdates are.", "The structure was relaxed as a metal's, since r²SCAN leaves it no gap.", "The remaining notes are on the crystal's structure and ground state.", "The ground state leaves out spin–orbit coupling, which is strong on Ru, and can change or remove the moments, and with them the order and any gap."]}, "run_times": {"this_property": ["HSE06 single point with band energies (54 atoms, 18 k-points, bands at 9 k-points, spin-polarised): 3.2 min on 32 vCPUs (AMD EPYC).", "PBEsol+U single point, 2 runs (54 atoms, 8 k-points, spin-polarised): 14 s each on 16 vCPUs (AMD EPYC).", "PBEsol+U search for the lowest filling of the orbitals (54 atoms, 8 k-points, spin-polarised, light settings): 2.0 min on 16 vCPUs (AMD EPYC).", "HSE06 single point with band energies (54 atoms, 18 k-points, bands at 9 k-points, spin-polarised): 45 min on 32 vCPUs (AMD EPYC).", "Together these used 26 vCPU-hours."]}}